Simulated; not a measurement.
{"property": "capture of carriers at a defect's level", "host": "quartz-type GeO₂", "formula": "GeO2", "space_group": "P3_121", "defect": "N on a site of O", "symbol": "N_O", "level": "(+1/0)", "series": ["Capture at the levels of N_O in quartz-type GeO₂", "Capture at the (+1/0) level of N_O in quartz-type GeO₂, alone and with a neighbouring defect", "Capture at the (+1/0) level of defects on a site of O in quartz-type GeO₂", "Capture at the (+1/0) level of N on an anion's site, in several hosts"], "method": "Every value is calculated by DFT, and not measured, in our plane-wave PAW DFT code. Each is under its method's name: the screened hybrid HSE06; DD-r²SCAN, which is r²SCAN with a share of 1/ε∞ = 0.339 of unscreened exact exchange; the middle-range hybrid HISS; or plain r²SCAN, whose gap is too narrow. The cell has 126 sites, on r²SCAN's lattice, with one mean-value k-point and smooth cutoffs centred on 510 eV (HSE06 and HISS) and 540 eV (DD-r²SCAN and r²SCAN). Each charge's start came from a search of many sites, shapes and spins in r²SCAN and HSE06, on an earlier build. HSE06 relaxed those starts. To find two states that a downhill path joins, one charge's structure is then given the other charge and relaxed. Each method relaxed both states at those spins, and followed each along the line through the minima, with closed shells kept unpolarised. Lower electronic states were searched for at both minima's structures, and not at the other points. The points take a looser SCF tolerance than the default, which moved a test's energy by under 0.2 meV. Where the carrier leaves its orbital on the defect, the difference of the two curves is extended as a straight line. Levels have Kumagai and Oba's correction (Phys. Rev. B 89, 195205), and count from that method's own band edges. The ions beyond the cell are added, as a second vibration that a point charge displaces, to the relaxation energies, Huang–Rhys factors, light, barriers and cross-sections. Cross-sections follow Alkauskas, Yan and Van de Walle (Phys. Rev. B 90, 075202), on each method's anharmonic curves. All take HSE06's electron–phonon coupling with the bands within 26 meV of the edge, uncorrected for the cell's charge, and a point charge's Sommerfeld factor at HSE06's harmonic mean mass. That analysis is by our own code. There is no spin–orbit coupling, dispersion term, vibrational entropy or narrowing of the gap by vibrations.", "lab_check": {"result": "This kind missed most of the marks that were set before it was compared with measurements. Only its levels passed. The figures are HSE06's, mostly for Si, Ge and GaN, and no gate oxide or silicon nitride was checked.", "levels": "Passed in HSE06 and DD-r²SCAN, and missed in the other two. 55 of 57 were found, and missed by 0.13 eV on average (10% of the gap), and by up to 0.67. DD-r²SCAN's missed by 0.13, HISS's by 0.18 and r²SCAN's by 0.28. Differences within a host missed by 0.14 eV, which is 90% of their mean size, though those over 0.2 eV had the right sign in 93% of pairs. The only three in oxides (Ga₂O₃ and ZnO) were all about 0.4 eV too shallow (34 to 71% of their depth). HSE06's gaps of GaN and AlN are 8% too narrow, and the other hybrids' 5 to 16% too wide. Oxides' gaps may be further off.", "relaxation_energies": "Missed. 20 were too large by 0.17 eV on average (53% of the measured mean), as an offset and not a factor, and the other hybrids' were larger still. In GaN about 0.07 eV of that comes from how the measured ones are defined. Changes within a host were good to 28%, and those over 0.1 eV had the right sign in 96% of pairs. Ten phonon energies were 37% too low, largely as they leave out the ions beyond the cell.", "light": "Missed. All 16 energies were too low, by 0.45 eV on average (17%; DD-r²SCAN's missed by 12% and HISS's by 11%) and by up to 1.3 in ZnO, though changes over 0.2 eV within a host all had the right sign. Ten widths in GaN were within 11% on average, but their order was unreliable.", "cross_sections": "Missed badly. 30 of 44 got a value. The 16 that release under three times their relaxation energy were off by a median factor of 10, and by up to 10⁵. The other 14 were off by a median factor of about 6,000, and by up to 10¹⁰ or more, nearly all too low, as were all 7 at attractive centres.", "barriers": "Missed. The cross-sections' own had a value for only 11, which missed by 0.02 eV on average, or as much as their size. Of the 16 classical barriers on the curves, 8 were under 0.1 eV, and the rest were 0.12 to 2.3 eV. So a high barrier or a small cross-section here doesn't show that the real capture is slow."}, "known_error": "A random sample, of 69 levels of 25 defects, was repeated in HSE06 in a cell about twice as large, at one k-point. In gaps over 2 eV the levels moved by 0.3% of the gap on average, the relaxation energies by 1.5% of their mean and the barriers by 5% of theirs. In narrower gaps those were 1.3%, 7% and 27%, the last mostly in a few cases. Cross-sections typically moved under twofold, but at worst by over 10⁵ (in Ge). By the later, fuller set of those repeats, about one in nine distances between the minima, and one in seven Huang–Rhys factors, moved by 10% or more. Searching 26 crossings in all coordinates changed their barriers by about 20% of their mean, and lowered 5 by over 0.1 eV. In a small cell, VASP's HSE06 repeated 172 sums of the two relaxation energies to 0.3% of their mean in the wider gaps, and to 0.5% in the narrower. In one more it ended in another electronic state, and was 55% higher. A barrier that rests on an extended curve is rough. Searching 61 defects again, with three times the random moves, found a lower state at 7 of their 183 stable charges (4%).", "definitions": "Q is the mass-weighted distance along the straight line from the higher charge's minimum (x = 0) to the lower's (x = 1). A charge's relaxation energy is its energy at the other's structure above its own minimum. Its phonon energy is from the cell's curvature along Q about that minimum, and its Huang–Rhys factor counts the phonons in its relaxation. A barrier on the curves is the least classical energy at which the two states meet, with the carrier at its band's edge. Tunnelling or a crossing off the line can make a real activation energy far lower, and a repulsive centre's field adds to it. Marcus's is (released − λ)²/4λ, for the mean relaxation energy λ, where the two are within twofold. A capture is inverted if it releases more than the final charge's relaxation energy. Light's energies are vertical ones, between the level and that band's edge. They're given where they lie in the gap and both charges keep the carrier on the defect, and don't show that it glows. A width is at half height, for a Gaussian. It takes one vibration along the line for all those in the cell, and so is narrower than they would give wherever soft and stiff ones both take part. A cross-section is for direct capture by many phonons alone, into one final structure, and is the coefficient over √(3kT/m), with the density-of-states mass. It leaves out capture through excited or hydrogen-like states, other vibrations, Auger capture and light, so a real one can be far larger. The carrier is taken to be in its band, though many oxides trap holes by themselves. A host's atom between the sites, with an empty site beside it, has sometimes just swung aside by about 1 Å, with its bonds whole. A small v is a vacancy.", "band_gap_eV": {"HSE06": 5.58, "DD-r²SCAN": 7.82, "HISS": 6.91, "r²SCAN": 4.22}, "level_above_valence_band_eV": {"HSE06": 1.44, "DD-r²SCAN": 2.71, "HISS": 2.13, "r²SCAN": 0.59}, "distance_between_the_minima_u½Å": {"HSE06": 4.13, "DD-r²SCAN": 4.09, "HISS": 4.09, "r²SCAN": 4.0}, "longest_move_of_an_atom_Å": {"HSE06": 0.4, "DD-r²SCAN": 0.39, "HISS": 0.39, "r²SCAN": 0.4}, "part_of_each_relaxation_energy_from_ions_beyond_the_cell_eV": 0.29, "states": [{"charge": 1, "net_spin_μB": 2, "structure_in_HSE06": "One N lies on a 2-fold site of O, with 2 Ge at 1.93 to 1.95 Å.", "relaxation_is_a_rough_one_from_an_extended_curve_in": "r²SCAN", "relaxation_energy_eV": {"HSE06": 1.37, "DD-r²SCAN": 1.57, "HISS": 1.57, "r²SCAN": 1.03}, "phonon_energy_meV": {"HSE06": 24, "DD-r²SCAN": 25, "HISS": 25, "r²SCAN": 22}, "Huang_Rhys_factor": {"HSE06": 48.0, "DD-r²SCAN": 53.0, "HISS": 54.0, "r²SCAN": 36.0}}, {"charge": 0, "net_spin_μB": 1, "structure_in_HSE06": "One N lies on a 2-fold site of O, with 2 Ge at 1.82 to 1.83 Å.", "relaxation_energy_eV": {"HSE06": 1.73, "DD-r²SCAN": 1.82, "HISS": 1.82, "r²SCAN": 1.56}, "phonon_energy_meV": {"HSE06": 27, "DD-r²SCAN": 28, "HISS": 28, "r²SCAN": 26}, "Huang_Rhys_factor": {"HSE06": 56.0, "DD-r²SCAN": 57.0, "HISS": 57.0, "r²SCAN": 52.0}}], "electron_capture": {"reaction": "N_O(+1) + e⁻ → N_O(0)", "centre": "attractive", "energy_released_eV": {"HSE06": 4.14, "DD-r²SCAN": 5.11, "HISS": 4.78, "r²SCAN": 3.63}, "barrier_rests_on_an_extended_curve_in": "HSE06, DD-r²SCAN, HISS and r²SCAN", "Marcus's_barrier_eV": {"HSE06": 1.09, "DD-r²SCAN": 1.72, "HISS": 1.41, "r²SCAN": 1.05}, "emitted_light_eV": {"HSE06": 2.42, "DD-r²SCAN": 3.29, "HISS": 2.96, "r²SCAN": 2.07}, "its_width_at_0_K_eV": {"HSE06": 0.6, "DD-r²SCAN": 0.61, "HISS": 0.62, "r²SCAN": 0.58}, "absorbed_light_that_frees_the_carrier_eV": {"HSE06": 5.51, "DD-r²SCAN": 6.68, "HISS": 6.35}, "doubts_on_the_cross_section": "With the coupling at N_O(+1) instead, HSE06 gives 9.6e-24 cm². An attractive centre often captures much faster through its hydrogen-like states.", "direct_multiphonon_cross_section_at_300_K_cm²": {"HSE06": 4.1e-22, "DD-r²SCAN": "under 1e-24", "HISS": "under 1e-24", "r²SCAN": 6e-20}, "in_HSE06": {"coupling_eV_per_u½Å": 0.034, "coupling_taken_at": "N_O(0)", "Sommerfeld_factor_at_300_K": 18.0, "coefficient_at_300_K_cm³_per_s": 7.5e-15, "cross_section_cm²": {"150 K": 3.6e-24, "450 K": 2.1e-20}, "its_activation_energy_near_300_K_eV": 0.23}}, "hole_capture": {"reaction": "N_O(0) + h⁺ → N_O(+1)", "centre": "neutral", "energy_released_eV": {"HSE06": 1.44, "DD-r²SCAN": 2.71, "HISS": 2.13, "r²SCAN": 0.59}, "barrier_rests_on_an_extended_curve_in": "HSE06, DD-r²SCAN and r²SCAN", "barrier_on_the_curves_eV": {"HSE06": 0.0, "HISS": 0.07, "r²SCAN": 0.07}, "Marcus's_barrier_eV": {"HSE06": 0.0, "DD-r²SCAN": 0.15, "HISS": 0.03, "r²SCAN": 0.1}, "emitted_light_eV": {"HSE06": 0.07, "DD-r²SCAN": 1.14, "HISS": 0.56}, "its_width_at_0_K_eV": {"DD-r²SCAN": 0.54}, "absorbed_light_that_frees_the_carrier_eV": {"HSE06": 3.17, "DD-r²SCAN": 4.53, "HISS": 3.95, "r²SCAN": 2.15}, "doubts_on_the_cross_section": "A value over 4.2e-15 cm² passes what s-wave scattering allows at 300 K, so it only shows that the capture is very fast.", "direct_multiphonon_cross_section_at_300_K_cm²": {"HSE06": 7.8e-15, "DD-r²SCAN": 6.9e-18, "HISS": 1.3e-15, "r²SCAN": 8.2e-16}, "its_range_among_the_hybrids_in_decades": 3.1, "in_HSE06": {"coupling_eV_per_u½Å": 0.0081, "coupling_taken_at": "N_O(+1)", "Sommerfeld_factor_at_300_K": 1.0, "coefficient_at_300_K_cm³_per_s": 2.9e-08, "cross_section_cm²": {"150 K": 1.2e-14, "450 K": 5.7e-15}, "its_activation_energy_near_300_K_eV": -0.02}}, "agreement_between_methods": {"the_level_lies": {"in the gap's lower half": "HSE06, DD-r²SCAN, HISS and r²SCAN"}, "the_lower_barrier_on_the_curves_is": {"the hole's": "HSE06, DD-r²SCAN, HISS and r²SCAN"}, "the_electron's_capture_is": {"inverted": "HSE06, DD-r²SCAN, HISS and r²SCAN"}, "the_hole's_capture_is": {"inverted": "HSE06, DD-r²SCAN and HISS", "not inverted": "r²SCAN"}, "range_of_λ_among_the_hybrids_as_percent_of_its_mean": 9}, "atoms_in_HSE06": {"orbital_that_takes_the_carrier": "By Löwdin's projections at x = 0.5 and one k-point, which can make like atoms differ, it has 78% on N1 (mostly p) and 6% on O1 (mostly p), and 0% on the half of the atoms that is furthest from the defect.", "bonds_and_near_distances_that_change_most_Å_from_+1_to_0": ["Ge2–N1 1.946 → 1.830", "Ge1–N1 1.928 → 1.825", "Ge2–O3 1.705 → 1.742", "Ge1–O5 1.712 → 1.745", "Ge2–O2 1.714 → 1.746", "Ge3–O4 1.765 → 1.737"], "columns": "atom | place at x = 0, in Å from the defect's middle | move to x = 1, in Å | moments at x = 0 and 1, in μB | Bader charges likewise", "nearest_atoms": ["Ge1 | -1.76 -0.10 0.77 | 0.21 0.07 -0.10 | 0.07 0.05 | 2.52 2.49", "Ge2 | 1.18 -0.56 -1.44 | -0.18 0.09 0.19 | 0.07 0.05 | 2.53 2.49", "O1 | 0.43 -2.05 -1.84 | -0.04 0.03 0.06 | 0.04 0.00 | -1.27 -1.30", "O2 | 0.88 0.63 -2.63 | -0.04 -0.04 0.01 | 0.02 0.02 | -1.27 -1.29", "O3 | 2.71 -0.78 -0.70 | -0.07 0.05 -0.02 | 0.01 0.01 | -1.29 -1.29", "O4 | -2.18 1.49 1.24 | -0.06 0.00 -0.08 | 0.00 0.00 | -1.28 -1.30", "O5 | -1.72 -1.17 2.11 | 0.05 0.07 -0.07 | 0.01 0.02 | -1.28 -1.29", "Ge3 | -3.19 1.95 2.60 | 0.01 -0.03 -0.05 | 0.00 0.00 | 2.60 2.60"]}, "curves_in_HSE06": {"columns": "x | Q in u½Å | the cell's energy in eV above its own minimum, of N_O(+1) | of N_O(0). Brackets mark a point that the curve leaves out, as one charge's electrons are changing their state there or before it, and a dash one that wasn't obtained.", "points": ["-1.49 | -6.14 | 2.591 | –", "-1.09 | -4.49 | 1.395 | –", "-0.71 | -2.94 | 0.600 | (3.819)", "-0.35 | -1.44 | 0.144 | 2.532", "0.00 | 0.00 | 0.000 | 1.433", "0.25 | 1.03 | 0.073 | 0.819", "0.50 | 2.07 | 0.285 | 0.369", "0.75 | 3.10 | 0.626 | 0.093", "1.00 | 4.13 | 1.072 | 0.000", "1.31 | 5.40 | (1.674) | 0.144", "1.62 | 6.71 | (2.213) | 0.605", "1.95 | 8.04 | – | 1.406", "2.28 | 9.42 | – | 2.608"]}, "host_crystal": {"primitive_cell_Å": ["4.9873 0.0000 0.0000", "-2.4936 4.3191 0.0000", "0.0000 0.0000 5.6746"], "supercell_matrix": [[0, 1, -2], [2, -1, 0], [-3, -2, 0]], "nearest_image_Å": 12.4, "means_over_directions_in_r²SCAN": {"optical_permittivity": 2.95, "static_permittivity": 5.92, "mean_longitudinal_optical_phonon_meV": 88}, "masses_of_one_band_and_valley_in_HSE06": {"electron": {"density_of_states": 0.41, "harmonic_mean": 0.41}, "hole": {"density_of_states": 10.0, "harmonic_mean": 4.3}}}, "notes_on_the_results": {"notes_with_values_in_HSE06_unless_they_name_another_method": ["The search for starts, in HSE06 or r²SCAN, met a state well under its own lowest N_O(+1), at this charge or another, in which the host had rearranged further or another defect had formed. That state wasn't taken as a start."]}, "run_times": ["HSE06 relaxation and search for lower electronic states in our DFT code, 3 runs (126 atoms): 21 to 23 s each on one H100.", "HSE06 in our DFT code: both charges' relaxations, the points of both curves, and the searches for lower electronic states (126 atoms): 199 s on one H100.", "HSE06 relaxation of the perfect supercell, and band edges in the primitive cell, in our DFT code (126 atoms): 12 s on one H100.", "HSE06 electron–phonon couplings with the band edges in our DFT code (126 atoms): 133 s on one H100.", "DD-r²SCAN in our DFT code: both charges' relaxations, the points of both curves, and the searches for lower electronic states (126 atoms): 264 s on one H100.", "DD-r²SCAN relaxation of the perfect supercell, and band edges in the primitive cell, in our DFT code (126 atoms): 15 s on one H100.", "HISS in our DFT code: both charges' relaxations, the points of both curves, and the searches for lower electronic states (126 atoms): 299 s on one H100.", "HISS relaxation of the perfect supercell, and band edges in the primitive cell, in our DFT code (126 atoms): 29 s on one H100.", "r²SCAN in our DFT code: both charges' relaxations, the points of both curves, and the searches for lower electronic states (126 atoms): 874 s on 32 vCPUs (AMD EPYC 9755).", "r²SCAN relaxation of the perfect supercell, and band edges in the primitive cell, in our DFT code (126 atoms): 13 s on 32 vCPUs (AMD EPYC)."]}